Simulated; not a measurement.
{"formula": "Sc2Se3", "space_group": "R-3", "property": "electric field gradients and quadrupole couplings", "method": {"name": "r²SCAN", "program": "dft", "known_error": "In our tests on 74 crystals, 83 quadrupole couplings of various elements lay typically 10% from the measured ones, and within 25% four times in five, though small ones can be far off."}, "notes": ["The gradients are for atoms at rest. Vzz is the tensor's principal value of largest size. A coupling is the size of eQVzz/h, for the isotope's tabulated quadrupole moment Q (Stone, IAEA, INDC(NDS)-0833, 2021). A site's number counts its element's sites in the structure's order.", "The remaining notes are on the crystal's structure and ground state.", "The gap in r²SCAN is typically 20 to 30% too narrow, by our tests."], "caution": "The crystal's structure or ground state is in some doubt; see the notes after the results.", "structure": {"cell": {"a": 6.688, "c": 19.092}, "sites": [["Sc", "3a", 0, 0, 0], ["Sc", "3b", 0, 0, 0.5], ["Sc", "6c", 0, 0, 0.1778], ["Se", "18f", 0.0086, 0.3516, 0.7531]], "relaxed_in": "r²SCAN", "starting_structure": "a calculated one from the Open Quantum Materials Database"}, "values": {"sites": {"Sc1": {"Vzz_1e21_V_per_m2": -1.43, "asymmetry": 0.0, "Vzz_axis": "along c", "isotope": "45Sc", "quadrupole_coupling_size_MHz": 7.61, "highest_NQR_line_MHz": 1.63}, "Sc2": {"Vzz_1e21_V_per_m2": -0.41, "asymmetry": 0.0, "Vzz_axis": "along c", "isotope": "45Sc", "quadrupole_coupling_size_MHz": 2.19, "highest_NQR_line_MHz": 0.47}, "Sc3": {"Vzz_1e21_V_per_m2": -0.102, "asymmetry": 0.0, "Vzz_axis": "along c", "isotope": "45Sc", "quadrupole_coupling_size_MHz": 0.542, "highest_NQR_line_MHz": 0.116}, "Se": {"Vzz_1e21_V_per_m2": -4.03, "asymmetry": 0.76}}}, "ground_state": {"method": "r²SCAN", "program": "dft", "energy_above_hull_meV_per_atom": 18, "magnetic_order": "none"}, "notes_on_the_results": {"notes": ["The remaining notes are on the crystal's structure and ground state.", "The crystal lies 18 meV per atom above another structure of this formula, one from the Materials Project in space group Fddd."]}, "run_times": {"this_property": ["r²SCAN single point with electric field gradients (10 atoms, 196 k-points): 16 s on 4 vCPUs (AMD EPYC)."]}}